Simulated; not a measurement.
{"formula": "Y4AlTeSe2", "space_group": "P2/m", "property": "Bader charges", "method": {"name": "r²SCAN+rVV10, with Bader's analysis of the density", "program": "our DFT code", "known_error": "In our tests on over 100 crystals, our DFT code's and VASP's mean charges of an element differed by 0.01 e in the median, and by about 0.3 e at most, in perchlorates, where our DFT code's match a calculation with all the electrons."}, "notes": ["Sites are numbered by element in the order of the structure's list, and are given only where an element's atoms differ by 0.05 e or more.", "A Bader charge is not an oxidation state: in a salt it's usually smaller, and in an alloy it also counts how the atoms share the space.", "Our own script averages the atoms' charges, and gives any maximum of the density on a bond between two like atoms of a non-metal or metalloid to those atoms.", "Electrons between the atoms, as in an electride, count as an atom's unless the density has a maximum there.", "The values leave out spin–orbit coupling."], "structure": {"cell": {"a": 7.314, "b": 4.063, "c": 7.376, "beta": 108.44}, "sites": [["Y", "2m", 0.259, 0, 0.7707], ["Y", "2n", 0.255, 0.5, 0.244], ["Al", "1a", 0, 0, 0], ["Te", "1f", 0, 0.5, 0.5], ["Se", "1e", 0.5, 0.5, 0], ["Se", "1g", 0.5, 0, 0.5]], "relaxed_in": "r²SCAN+rVV10", "starting_structure": "a calculated one from the Alexandria database"}, "values": {"mean_charges_e": {"Y": 1.63, "Al": -1.86, "Te": -1.5, "Se": -1.57}, "charges_of_unlike_sites_e": {"Se1": -1.62, "Se2": -1.52}, "mean_basin_volumes_Å3": {"Y": 17.1, "Al": 35.7, "Te": 38.6, "Se": 32.7}}, "ground_state": {"method": "r²SCAN+rVV10", "program": "our DFT code", "energy_above_hull_meV_per_atom": 78, "magnetic_order": "none"}, "run_times": {"this_property": ["Our DFT code, r²SCAN+rVV10 single point with Bader charges (8 atoms, 420 k-points): 12 s on 16 vCPUs (AMD EPYC)."]}}